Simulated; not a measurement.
{"formula": "NaLiNH", "space_group": "Pnma", "property": "refractive index and optical absorption", "method": {"name": "r²SCAN by independent particles, moved to HSE06's gap, without excitons, local fields, phonons or spin–orbit coupling", "program": "dft", "known_error": "In our tests on 54 crystals with direct gaps over 1.2 eV, it missed the refractive index measured below the gap by 3% on average, while Abbe numbers were about a quarter too high, and absorption near the edge was often only half the measured."}, "notes": ["The onsets share the error of HSE06's gap. In our tests on 150 semiconductors to which it gave 1 to 4 eV, HSE06 missed the measured gap by 0.3 eV on average, and was up to about 1 eV too narrow in ionic ones.", "The remaining notes are on the crystal's structure and ground state.", "The gap in r²SCAN is typically 20 to 30% too narrow, by our tests."], "structure": {"cell": {"a": 8.837, "b": 3.792, "c": 5.408}, "sites": [["Na", "4c", 0.1816, 0.25, 0.0476], ["Li", "4c", 0.0368, 0.25, 0.5966], ["N", "4c", 0.4311, 0.25, 0.2224], ["H", "4c", 0.4281, 0.25, 0.4117]], "relaxed_in": "r²SCAN", "starting_structure": "a calculated one, made by putting other elements into a structure from the Materials Project or the Crystallography Open Database and relaxing it with the learned potential PET-OMat"}, "values": {"refractive_index_at_long_wavelengths": 1.86, "electronic_permittivity": 3.44, "refractive_index_at_589_nm": 2.01, "refractive_index_at_589_nm_by_polarisation": {"along a": 2.13, "along b": 2.1, "along c": 1.78}, "birefringence_at_long_wavelengths": 0.235, "birefringence_at_589_nm": 0.357, "abbe_number": null, "onset_of_direct_absorption_at_1_per_μm_eV": 2.25, "onset_above_band_gap_eV": 0.04, "onset_of_direct_absorption_at_10_per_μm_eV": 3.19, "direct_absorption_at_589_nm_per_μm": 0, "efficiency_of_an_ideal_solar_cell_0.5_μm_thick_by_direct_absorption_percent": 16.5}, "ground_state": {"method": "r²SCAN", "program": "dft", "energy_above_hull_meV_per_atom": 0, "magnetic_order": "none"}, "notes_on_the_results": {"notes": ["Every transition is moved up by 0.64 eV, which makes the least direct gap 2.21 eV, as in HSE06. That is also its band gap.", "The transition across r²SCAN's least direct gap, at Γ, is allowed: its Kane energy 2|p|²/m is 1.16 eV, as a mean over polarisations (0.00 along a, 3.5 along b and 0.00 along c). That is summed over the 2 transitions within about 0.03 eV of the lowest.", "Some polarisation reaches 1 per μm at 2.21 eV, and at 3.40 eV all of them do, a spread of 1.19 eV. By axis, it is first reached at 2.82 eV along a, 2.21 eV along b and 3.40 eV along c.", "Up to 9 eV, the mean ε₂, smoothed by 0.1 eV, has a peak of 4.2 at 5.1 eV.", "The mean index rises by 0.1085 from 656 to 486 nm, for an Abbe number of 9.3, which doesn't count, since the crystal absorbs at or near those wavelengths.", "Sunlight (AM1.5G) offers 10.4 mA/cm² above the band gap of 2.21 eV, of which a film 500 nm thick on a mirror, with no reflection at its front, absorbs 9.4. With only the radiative loss of a perfect absorber with that gap, a film's efficiency would be 16.5%."]}, "run_times": {"this_property": ["HSE06 single point with band energies (16 atoms, 64 k-points, bands at 1 k-point): 12 s on 16 vCPUs (Intel Xeon).", "r²SCAN single point with independent-particle optics (16 atoms, 108 k-points, 79 bands, k·p interpolation between the k-points): 43 s on 4 vCPUs (Intel Xeon).", "r²SCAN single point with independent-particle optics (16 atoms, 108 k-points, 1 k-point for the optics, 22 empty bands): 10 s on 4 vCPUs (Intel Xeon).", "Together these used 6.7 vCPU-minutes."]}}